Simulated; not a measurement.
{"formula": "CaMg6In2", "space_group": "P4/mmm", "property": "plasma frequency and Fermi velocity", "method": {"name": "r²SCAN", "program": "The DFT code and BoltzTraP2 26.3.1", "known_error": "In our tests on 28 metals, its plasma frequencies missed the measured ones by 13% in the median and were mostly too high, most of all in the magnets Fe and FeSn, at 1.7 and 2.6 times the measured."}, "notes": ["BoltzTraP2 interpolated the bands from 1507 irreducible k-points. The sums over the Fermi surface are at 300 K, without spin–orbit coupling. The plasma frequency is Drude's, unscreened. All electrons are taken to have one mean free path λ, which isn't calculated. Correlations that make electrons heavier are left out."], "values": {"plasma_frequency_eV": 5.35, "rms_fermi_velocity_1e5_m_per_s": 8.18, "resistivity_times_mean_free_path_1e-16_ohm_m2": 15.2, "lowest_plasma_frequency_eV": 4.28, "highest_plasma_frequency_eV": 5.81, "resistivity_times_mean_free_path_along_best_axis_1e-16_ohm_m2": 13.0, "resistivity_times_mean_free_path_along_worst_axis_1e-16_ohm_m2": 23.2}, "structure": {"cell": {"a": 4.538, "c": 10.892}, "sites": [["Ca", "1a", 0, 0, 0], ["Mg", "1b", 0, 0, 0.5], ["Mg", "1d", 0.5, 0.5, 0.5], ["Mg", "4i", 0, 0.5, 0.2951], ["In", "2h", 0.5, 0.5, 0.1285]], "relaxed_in": "r²SCAN", "starting_structure": "a calculated one from the Alexandria database"}, "ground_state": {"method": "r²SCAN", "program": "dft", "energy_above_hull_meV_per_atom": 37, "magnetic_order": "none"}, "notes_on_the_results": {"notes": ["The plasma frequency is 5.81 eV in the ab plane and 4.28 along c, with a root mean square of 5.35. On their own k-mesh, these sums have 0.41 states per eV and atom at the Fermi level.", "The resistivity times λ is 13.0 × 10⁻¹⁶ Ω m² in the ab plane and 23.2 along c, with a harmonic mean of 15.2."]}, "run_times": {"this_property": ["r²SCAN single point with band energies (9 atoms, 196 k-points, bands at 42 k-points): 13 s on 4 vCPUs (AMD EPYC).", "r²SCAN single point with band energies, 8 runs (9 atoms, 196 k-points): from 6 s (bands at 105 k-points) to 29 s (bands at 1,507 k-points) on 16 vCPUs (AMD EPYC), summing to 1.8 min.", "BoltzTraP2, band interpolation and Boltzmann transport, 5 runs (9 atoms): from 10 s (9 bands, 42 irreducible k-points) to 26 s (10 bands, 1,507 irreducible k-points) on 4 vCPUs (AMD EPYC), summing to 76 s.", "Together these used 35 vCPU-minutes."]}}